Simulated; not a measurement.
{"formula": "SrAgIn11", "space_group": "C2/m", "property": "plasma frequency and Fermi velocity", "method": {"name": "r²SCAN", "program": "The DFT code and BoltzTraP2 26.3.1", "known_error": "In our tests on 28 metals, its plasma frequencies missed the measured ones by 13% in the median and were mostly too high, most of all in the magnets Fe and FeSn, at 1.7 and 2.6 times the measured."}, "notes": ["BoltzTraP2 interpolated the bands from 11714 irreducible k-points. The sums over the Fermi surface are at 300 K, without spin–orbit coupling. The plasma frequency is Drude's, unscreened. All electrons are taken to have one mean free path λ, which isn't calculated. Correlations that make electrons heavier are left out."], "structure": {"cell": {"a": 6.044, "b": 14.014, "c": 8.51, "beta": 104.51}, "sites": [["Sr", "2a", 0, 0, 0], ["Ag", "2d", 0, 0.5, 0.5], ["In", "2c", 0, 0, 0.5], ["In", "4e", 0.25, 0.25, 0], ["In", "8j", 0.1227, 0.3927, 0.2286], ["In", "8j", 0.2064, 0.1742, 0.3629]], "relaxed_in": "r²SCAN", "starting_structure": "a calculated one from the Alexandria database"}, "values": {"plasma_frequency_eV": 4.88, "rms_fermi_velocity_1e5_m_per_s": 8.17, "resistivity_times_mean_free_path_1e-16_ohm_m2": 18.2, "lowest_plasma_frequency_eV": 4.65, "highest_plasma_frequency_eV": 5.19, "resistivity_times_mean_free_path_along_best_axis_1e-16_ohm_m2": 16.3, "resistivity_times_mean_free_path_along_worst_axis_1e-16_ohm_m2": 19.6}, "ground_state": {"method": "r²SCAN", "program": "dft", "energy_above_hull_meV_per_atom": 63, "magnetic_order": "none"}, "notes_on_the_results": {"notes": ["The plasma frequency is 5.19 eV at 3° from [101], 4.77 at 17° from [10−1] and 4.65 along b, with a root mean square of 4.88. On their own k-mesh, these sums have 0.37 states per eV and atom at the Fermi level.", "The resistivity times λ is 16.3 × 10⁻¹⁶ Ω m² at 6° from [101], 19.0 at 13° from [10−1] and 19.6 along b, with a harmonic mean of 18.2."]}, "run_times": {"this_property": ["r²SCAN single point with band energies, 19 runs (13 atoms, 160 k-points): from 20 s (bands at 320 k-points) to 4.0 min (bands at 1,673 k-points) on 16 vCPUs, summing to 26 min.", "BoltzTraP2, band interpolation and Boltzmann transport, 4 runs (13 atoms, 8 bands): from 6 s (77 irreducible k-points) to 21 s (1,370 irreducible k-points) on 4 vCPUs (AMD EPYC), summing to 45 s.", "BoltzTraP2, band interpolation and Boltzmann transport, 2 runs (13 atoms, 8 bands): 51 s (4,140 irreducible k-points) and 6.6 min (11,714 irreducible k-points) on 32 vCPUs.", "Together these used 11 vCPU-hours."]}}